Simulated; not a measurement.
{"formula": "Ba4Bi3O11", "space_group": "Amm2", "property": "Bader charges", "method": {"name": "r²SCAN, with Bader's analysis of the density", "program": "our DFT code", "known_error": "In our tests on over 100 crystals, our DFT code's and VASP's mean charges of an element differed by 0.01 e in the median, and by about 0.3 e at most, in perchlorates, where our DFT code's match a calculation with all the electrons."}, "notes": ["Sites are numbered by element in the order of the structure's list, and are given only where an element's atoms differ by 0.05 e or more.", "A Bader charge is not an oxidation state: in a salt it's usually smaller, and in an alloy it also counts how the atoms share the space.", "Our own script averages the atoms' charges, and gives any maximum of the density on a bond between two like atoms of a non-metal or metalloid to those atoms.", "Electrons between the atoms, as in an electride, count as an atom's unless the density has a maximum there.", "The values leave out spin–orbit coupling."], "caution": "The crystal's structure or ground state is in some doubt; see the notes after the results.", "structure": {"cell": {"a": 8.811, "b": 8.652, "c": 8.662}, "sites": [["Ba", "8f", 0.2441, 0.2302, 0], ["Bi", "2a", 0, 0, 0.2472], ["Bi", "2a", 0, 0, 0.7379], ["Bi", "2b", 0.5, 0, 0.733], ["O", "2a", 0, 0, 0.4919], ["O", "2a", 0, 0, 0.9896], ["O", "2b", 0.5, 0, 0.9631], ["O", "4c", 0.2299, 0, 0.2367], ["O", "4c", 0.2508, 0, 0.7401], ["O", "4d", 0, 0.2494, 0.7357], ["O", "4e", 0.5, 0.1979, 0.6152]], "relaxed_in": "r²SCAN", "starting_structure": "a calculated one from the Materials Project"}, "values": {"mean_charges_e": {"Ba": 1.62, "Bi": 2.38, "O": -1.24}, "charges_of_unlike_sites_e": {"Bi1": 2.46, "Bi2": 2.31, "Bi3": 2.37, "O1": -1.27, "O2": -1.28, "O3": -1.13, "O4": -1.19, "O5": -1.3, "O6": -1.28, "O7": -1.2}, "mean_basin_volumes_Å3": {"Ba": 25.4, "Bi": 14.0, "O": 16.4}}, "ground_state": {"method": "r²SCAN", "program": "our DFT code", "energy_above_hull_meV_per_atom": 78, "magnetic_order": "none"}, "notes_on_the_results": {"notes": ["The remaining notes are on the crystal's structure and ground state.", "By the formula's charges, its Bi has a partly filled s shell, so in the real crystal those ions may split into two valences and open a gap. In our tests BaBiO₃, SrBiO₃ and BiO₂ were metals with one Bi site, but had gaps in lower forms with two."]}, "run_times": {"this_property": ["Our DFT code, r²SCAN single point with Bader charges (18 atoms, 256 k-points): 22 s on 16 vCPUs (AMD EPYC)."]}}